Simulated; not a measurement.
{"formula": "MgCd2S3", "space_group": "Imm2", "property": "Raman spectrum", "method": {"name": "harmonic modes at Γ, from force constants, Born charges and Raman tensors by perturbation theory in r²SCAN, with Placzek's formula for a powder's areas at 532 nm and 300 K, off resonance", "program": "The DFT code, with our own scripts for the modes, their symmetries and their areas", "known_error": "In our tests on 40 insulators, half of 110 measured Raman lines were met within 1.4%, and nine in ten within 7%; the line of largest area was the one that is measured strongest in 8 of 10 crystals (whose spectra we took from memory), and no efficiency was set against a measured one."}, "notes": ["Strongest means of largest area. Widths aren't calculated, and a narrow line may stand taller.", "Only a few kinds of bond are examined in naming a mode's motion, so it may also stretch others.", "The remaining notes are on the crystal's structure and ground state.", "The gap in r²SCAN is typically 20 to 30% too narrow, by our tests."], "caution": "Some of these results are doubtful; see the notes after them.", "structure": {"cell": {"a": 4.107, "b": 12.308, "c": 5.796}, "sites": [["Mg", "2a", 0, 0, 0], ["Cd", "4d", 0, 0.3347, 0.0031], ["S", "2b", 0, 0.5, 0.2676], ["S", "4d", 0, 0.162, 0.2444]], "relaxed_in": "r²SCAN", "starting_structure": "a calculated one from the Alexandria database"}, "values": {"lines_allowed_by_symmetry": 15, "strongest_line_cm-1": 88, "strongest_line_percent_of_area": 34, "strongest_line_efficiency_1e-9_per_cm_per_sr": 96, "total_efficiency_1e-9_per_cm_per_sr": 280, "lines": [{"frequency_cm-1": 54, "symmetry": "A2", "area_percent_of_strongest": 7, "kinetic_energy_and_motion": "Cd 87%"}, {"frequency_cm-1": 87, "symmetry": "A1", "area_percent_of_strongest": 42, "kinetic_energy_and_motion": "Cd 86%"}, {"frequency_cm-1": 88, "symmetry": "B1", "area_percent_of_strongest": 100, "kinetic_energy_and_motion": "S 45%, Mg 38%, Cd 18%"}, {"frequency_cm-1": 96, "symmetry": "B2", "area_percent_of_strongest": 44, "kinetic_energy_and_motion": "Cd 80%"}, {"frequency_cm-1": 176, "symmetry": "B2", "area_percent_of_strongest": 25, "kinetic_energy_and_motion": "Cd 42%, S 34%, Mg 24%"}, {"frequency_cm-1": 187, "symmetry": "A1", "area_percent_of_strongest": 20, "kinetic_energy_and_motion": "S 39%, Cd 38%, Mg 23%"}, {"frequency_cm-1": 240, "symmetry": "B1", "area_percent_of_strongest": 3, "kinetic_energy_and_motion": "S 82%, Cd 17%; stretches Cd–S"}, {"frequency_cm-1": 258, "symmetry": "A2", "area_percent_of_strongest": 9, "kinetic_energy_and_motion": "S 87%; stretches Cd–S"}, {"frequency_cm-1": 261, "symmetry": "B2", "area_percent_of_strongest": 2, "kinetic_energy_and_motion": "S 82%; stretches Cd–S"}, {"frequency_cm-1": 265, "symmetry": "A1", "area_percent_of_strongest": 3, "kinetic_energy_and_motion": "S 80%; stretches Cd–S"}, {"frequency_cm-1": 276, "symmetry": "B2", "area_percent_of_strongest": 8, "kinetic_energy_and_motion": "S 95%; stretches Cd–S"}, {"frequency_cm-1": 279, "symmetry": "A1", "area_percent_of_strongest": 25, "kinetic_energy_and_motion": "S 96%; stretches Cd–S"}, {"frequency_cm-1": 338, "symmetry": "B1", "area_percent_of_strongest": 1, "kinetic_energy_and_motion": "Mg 54%, S 46%; stretches Mg–S"}, {"frequency_cm-1": 338, "symmetry": "B2", "area_percent_of_strongest": 3, "kinetic_energy_and_motion": "Mg 52%, S 48%; stretches Mg–S"}, {"frequency_cm-1": 338, "symmetry": "A1", "area_percent_of_strongest": 3, "kinetic_energy_and_motion": "Mg 53%, S 47%; stretches Mg–S"}], "optical_modes_by_where_symmetry_allows_them": {"Raman": "2A2", "Raman and infrared": "5A1 + 3B1 + 5B2"}, "mean_electronic_permittivity": 4.79}, "ground_state": {"method": "r²SCAN", "program": "dft", "energy_above_hull_meV_per_atom": 12, "magnetic_order": "none"}, "notes_on_the_results": {"notes": ["A spectrum might not resolve the strongest and the line at 87.3 cm⁻¹. As one line, they would have an efficiency of 136 × 10⁻⁹ per cm and steradian, but only vibrations that symmetry makes equal count as one line here.", "For the three strongest lines, the sites with at least 15% of the kinetic energy are: S1 (44%), Mg (38%) and Cd (18%) in the B1 line at 88 cm⁻¹; Cd (80%) in the B2 line at 96 cm⁻¹; Cd (86%) in the A1 line at 87 cm⁻¹. An element's sites are numbered in the structure's order.", "With a least direct gap of only 2.24 eV in r²SCAN, the Raman strengths are rough, and in our test a gap of 1.2 eV gave ZnO the wrong strongest line. They grow fast as a gap narrows, so any error in the gap shows in them, and a laser of 2.33 eV that is near the real gap, or above it, gives other strengths, by resonance.", "Polar modes are given at their transverse frequencies, with only the Raman area that is scattered within about 15 cm⁻¹ of those. Their longitudinal and oblique waves scatter at other frequencies, up to 376 cm⁻¹, and are left out of the lines, the total and the shares.", "A separate calculation of its harmonic spectrum, by frozen waves, found no imaginary mode at its own wavevectors."]}, "run_times": {"this_property": ["r²SCAN DFPT Γ-point phonons, permittivity and Born charges with their ground state (6 atoms, 120 k-points, further k-points of its own for the field's response): 30 s on 16 vCPUs (AMD EPYC).", "r²SCAN DFPT Raman tensors and χ⁽²⁾ with their ground state (6 atoms, 72 k-points, 576-point k-mesh for the density and further k-points of its own for the field's response): 3.0 min on 16 vCPUs (AMD EPYC).", "Together these used 55 vCPU-minutes."]}}